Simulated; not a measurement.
{"formula": "RuP2", "space_group": "Pnnm", "property": "point defect", "of": {"defect": "S on P's site"}, "method": {"name": "HSE06 supercell at one k-point, with the atoms held where r²SCAN left them after a search in PBEsol, and corrected for its size", "program": "VASP 6.6.1, with our DFT code for the band gap and the permittivities, and pydefect 0.10.1 for the correction", "known_error": "Twenty donors' levels were 0.13 eV from measured ones on average, but the eight deeper than 0.1 eV were 0.3 off and the worst 1.2."}, "notes": ["Charges from +1 to −1 were calculated, in a supercell of 48 atoms whose images lie 9.7 Å apart. There, at one mean-value k-point, away from Γ, VASP relaxed nine defect structures with PBEsol, and then, with r²SCAN, the best at each charge that the defect held. A relaxation stops, often at its first step in the second functional, once it is predicted to gain under 4 meV more in the first or 8 meV in the second, and that gain is counted. One that runs out of steps may have up to 50 meV left. The size correction (after Kumagai and Oba) uses a static permittivity of 26 to 33 by axis.", "Only the nearest neighbours are listed, so longer bonds may be left out."], "caution": "Some of these results are doubtful; see the notes after them.", "structure": {"cell": {"a": 5.116, "b": 5.902, "c": 2.896}, "sites": [["Ru", "2a", 0, 0, 0], ["P", "4g", 0.1628, 0.3736, 0]], "relaxed_in": "r²SCAN", "starting_structure": "a measured one from the Crystallography Open Database"}, "values": {"host_band_gap_eV": 1.06, "stable_charges": [1, 0], "further_charges_may_be_stable": true, "transition_levels": [{"charges": "+1/0", "above_valence_band_eV": null, "below_conduction_band_eV": null}]}, "ground_state": {"method": "r²SCAN", "program": "our DFT code", "energy_above_hull_meV_per_atom": 0, "magnetic_order": "none"}, "notes_on_the_results": {"notes": ["VASP then ran HSE06 on three of the defect's structures and on the perfect cell, with the atoms held. Those are the states that were stable in r²SCAN or might become so, and the hybrid hasn't tested any other charge. The valence-band top is the perfect cell's highest level, moved by r²SCAN's step from its k-point to the true top, and the gap of 1.1 eV is HSE06's by our DFT code.", "As the Fermi level rises through the gap, the defect's charge goes from +1 to 0. (+1/0) isn't settled: at a charge of 0, not every starting structure settled in the search for a distortion that traps its electron. It isn't known whether the defect can turn negative.", "Counting from the valence-band top, the study from r²SCAN's energies, in the same gap, has (+1/0) not settled.", "At a charge of +1, it has 1 P at 2.25 Å and 3 Ru at 2.34 to 2.39 Å, where P had 1 P at 2.24 Å and 3 Ru at 2.37 Å.", "These further numbers aren't settled. By HSE06's own states, at +1, 0 and −1, (+1/0) lies 0.28 eV inside the conduction band.", "The remaining notes are on the crystal's structure and ground state.", "At its size, the gap in r²SCAN is typically 20 to 40% too narrow, by our tests, and can be under half the real one."]}, "run_times": {"this_property": ["Our DFT code, r²SCAN single point (6 atoms, 108 k-points): 4 s on 4 vCPUs (AMD EPYC).", "Our DFT code, HSE06 single point with band energies (6 atoms, 250 k-points, bands at 5 k-points): 52 s on 16 vCPUs (AMD EPYC).", "Our DFT code, r²SCAN single point with band energies (6 atoms, 250 k-points, bands at 4 k-points): 5 s on 4 vCPUs (AMD EPYC).", "Our DFT code, r²SCAN DFPT Γ-point phonons, permittivity and Born charges with their ground state (6 atoms, 270 k-points, further k-points of its own for the field's response): 18 s on 16 vCPUs (AMD EPYC).", "pydefect, finite-size charge corrections, 10 runs: 2 to 5 s each on 4 vCPUs, summing to 34 s.", "Its runs, timed or not, include those on the perfect crystal, and the semilocal search for the defect's structures."]}}